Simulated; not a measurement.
{"material": "HfNi₂Ga on GaAs(110)", "family": "metallic compounds on III–V and II–VI semiconductors", "design": {"semiconductor": "GaAs", "face": "(110)", "contact": "HfNi2Ga"}, "name": "HfNi₂Ga on GaAs(110)", "semiconductor": "GaAs", "semiconductor_face": "(110)", "contact": "HfNi2Ga", "contact_structure": "relaxed from COD 1523077", "contact_space_group": "Fm-3m", "spin": "none, so any magnetic order is left out", "terminating_element": null, "segregated_element": null, "method": "Periodic cells of alternating semiconductor and contact, each with two interfaces and its own orientation of the contact, which takes the strain. The learned potential PET-MAD chose each cell's endings and arrangement. Our DFT code then relaxed all but the semiconductor's middle in r²SCAN (PAW, 480 eV). A barrier joins r²SCAN's Fermi level to the bulk's HSE06 band edges through the electrostatic potential in that middle, with spin–orbit coupling in the valence edge. It and the interface energy are means of the cell's two interfaces. The interface energy is against the bulk semiconductor and the strained contact, whose strain energy is the learned potential's, at the chemical potentials given, which are in the middle of any range that is left free, and against the pure element for any added atoms. That with no reservoir has each cell at the potentials that favour it least, of those that the two crystals allow. A relaxation has settled once its forces are under 0.12 eV/Å and the next step promises under 0.03 eV, or once they are under 0.35 eV/Å and two steps have gained under 0.03 eV.", "check_against_measurements": {"summary": "This method failed its comparison with measurements on such contacts. Against 47 published barriers of cleanly laid contacts on III–V crystals, nearly all pure metals and two on an antimony-covered face, it was 0.30 eV off (root mean square), and 0.19 eV too low on average. The difference between two contacts on one crystal was 0.22 eV off, which is worse than the 0.17 eV of predicting none, though the difference between two semiconductors under one metal did beat that. These compounds, the ordered alloys and interface energies are unchecked. So these values are this method's, and aren't known to be a real contact's.", "properties": {}}, "notes": ["arsenic's chemical potential is against its layers as r²SCAN relaxed them, which lie much further apart than in grey arsenic", "every interface is clean and at 0 K; the search lets the outer 3 to 4 Å of each crystal mix, which for a reactive metal can take up most or all of the contact, as that may be only 11 Å thick", "the search is short and can miss the lowest arrangement, and the barriers have no image lowering or band bending", "the k-mesh is shifted to leave out the zone's centre, so states at a band's very edge aren't sampled; a negative barrier means that the Fermi level lies in the band, and its size is rough", "VASP supplied the band edges' small steps from the k-mesh to the true extrema, and the spin–orbit shift"], "caution": "Some of these results are doubtful; see the notes after them.", "electron_barrier_eV": 0.48, "hole_barrier_eV": 0.74, "hse06_band_gap_eV": 1.23, "interface_energy_J_per_m2": 0.63, "interface_energy_with_no_reservoir_J_per_m2": 1.16, "values_are": "means over the cells", "cells_without_a_result": 0, "barrier_standard_error_eV": 0.15, "barrier_standard_error_is": "from these cells' scatter", "chemical_potentials_against_the_elements_eV": {"Ga": -0.45, "As": -0.45, "Hf": -0.88, "Ni": -0.44}, "cells": [{"contact_face": "(100)", "contact_strains_percent": [-0.2, -5.9], "area_angstrom2": 68.2, "formula": "As40Ga54Hf20Ni32", "electron_barrier_eV": 0.68, "hole_barrier_eV": 0.54, "interface_energy_J_per_m2": 0.85, "k_mesh": [6, 2, 1], "largest_force_eV_per_angstrom": 0.089, "relaxation_settled": true, "thickest_mixed_layer_angstrom": 1.2, "contact_atoms": 71, "contact_atoms_over_3.6_angstrom_from_the_semiconductors": 47, "structure_from_the_learned_potential": {"lattice_angstrom": [[0.0, 5.671, 0.0], [-12.029, 0.0, 0.0], [-0.105, 2.684, 39.716]], "species": ["Hf", "Ga", "Ga", "Ga", "Hf", "Hf", "Hf", "Ga", "Ni", "Ni", "Ni", "Ni", "Ni", "Ni", "Ni", "Ni", "Ga", "Ga", "Ga", "Ga", "Hf", "Hf", "Hf", "Hf", "As", "As", "As", "As", "As", "As", "Ga", "Ga", "Ga", "Ga", "Ga", "Ga", "As", "As", "As", "Ga", "As", "Ga", "As", "Ga", "As", "Ga", "As", "Ga", "As", "Ga", "As", "Ga", "As", "Ga", "As", "Ga", "As", "Ga", "As", "Ga", "As", "Ga", "As", "Ga", "As", "Ga", "As", "Ga", "As", "Ga", "As", "Ga", "As", "Ga", "As", "Ga", "As", "Ga", "As", "Ga", "As", "As", "As", "As", "Ga", "Ga", "Ga", "Ga", "Ga", "As", "Ga", "As", "As", "As", "Ga", "As", "As", "As", "Hf", "Hf", "Hf", "Ga", "Ga", "Hf", "Ga", "Ga", "Ni", "Ni", "Ni", "Ni", "Ni", "Ni", "Ni", "Ni", "Hf", "Hf", "Ga", "Hf", "Ga", "Ga", "Hf", "Ga", "Ni", "Ni", "Ni", "Ni", "Ni", "Ni", "Ni", "Ni", "Ga", "Ga", "Ga", "Ga", "Hf", "Hf", "Hf", "Hf", "Ni", "Ni", "Ni", "Ni", "Ni", "Ni", "Ni", "Ni"], "cartesian_positions_angstrom": [[0.193, 2.784, -16.484], [-2.844, 2.799, -16.399], [-8.833, 2.808, -16.341], [0.214, 5.62, -16.333], [-2.879, 5.648, -16.503], [-8.662, 5.643, -16.217], [-6.01, 2.785, -16.089], [-5.823, 5.632, -16.147], [-1.409, 4.21, -14.94], [-10.294, 4.188, -14.833], [-1.418, 1.358, -14.917], [-10.298, 1.414, -14.839], [-4.251, 4.196, -14.863], [-7.449, 4.133, -14.31], [-4.16, 1.464, -14.687], [-7.654, 1.637, -14.28], [0.074, 2.766, -13.73], [-2.784, 5.572, -13.475], [-9.053, 5.654, -13.241], [-5.586, 2.903, -13.222], [0.14, 5.586, -13.224], [-5.851, 5.846, -13.032], [-2.496, 2.691, -12.831], [-9.525, 2.782, -12.602], [-7.588, 4.223, -11.714], [-4.054, 4.388, -11.664], [-12.045, 3.631, -11.421], [-2.086, 1.474, -10.234], [-9.958, 1.437, -10.199], [-5.984, 1.546, -10.204], [-0.03, 5.757, -9.963], [-7.936, 5.81, -9.789], [-4.058, 5.817, -9.674], [-1.974, 2.791, -8.096], [-10.04, 2.795, -8.086], [-6.016, 2.825, -8.058], [0.003, 4.258, -8.025], [-8.019, 4.215, -7.974], [-3.996, 4.19, -7.921], [0.0, 0.0, -6.015], [-2.005, 1.418, -6.015], [-8.019, 0.0, -6.015], [-10.024, 1.418, -6.015], [-4.01, 0.0, -6.015], [-6.015, 1.418, -6.015], [-10.024, 2.835, -4.01], [0.0, 4.253, -4.01], [-6.015, 2.835, -4.01], [-8.019, 4.253, -4.01], [-2.005, 2.835, -4.01], [-4.01, 4.253, -4.01], [-8.019, 0.0, -2.005], [-10.024, 1.418, -2.005], [-4.01, 0.0, -2.005], [-6.015, 1.418, -2.005], [0.0, 0.0, -2.005], [-2.005, 1.418, -2.005], [-6.015, 2.835, 0.0], [-8.019, 4.253, 0.0], [-2.005, 2.835, 0.0], [-4.01, 4.253, 0.0], [-10.024, 2.835, 0.0], [-12.029, 4.253, 0.0], [-4.01, 0.0, 2.005], [-6.015, 1.418, 2.005], [0.0, 0.0, 2.005], [-2.005, 1.418, 2.005], [-8.019, 0.0, 2.005], [-10.024, 1.418, 2.005], [-2.005, 2.835, 4.01], [-4.01, 4.253, 4.01], [-10.024, 2.835, 4.01], [-12.029, 4.253, 4.01], [-6.015, 2.835, 4.01], [-8.019, 4.253, 4.01], [0.0, 0.0, 6.015], [-2.005, 1.418, 6.015], [-8.019, 0.0, 6.015], [-10.024, 1.418, 6.015], [-4.01, 0.0, 6.015], [-6.015, 1.418, 6.015], [-4.069, 4.241, 7.962], [-12.03, 4.225, 8.011], [-7.984, 4.231, 8.03], [-2.038, 2.901, 7.943], [-9.999, 2.838, 8.05], [-6.033, 2.761, 8.109], [-4.127, 5.793, 9.812], [-0.037, 5.673, 9.951], [-2.046, 1.436, 9.867], [-7.846, 5.601, 10.046], [-9.953, 1.247, 10.011], [-6.013, 1.561, 10.314], [-4.141, 4.429, 11.798], [-2.255, 2.716, 11.907], [-0.57, 4.587, 12.091], [-7.592, 4.302, 12.19], [-10.228, 1.421, 12.439], [-5.635, 2.687, 13.14], [-2.684, 5.48, 13.795], [-11.948, 2.738, 13.952], [-5.71, 5.492, 13.885], [-8.87, 2.816, 14.064], [-8.727, 5.661, 14.159], [-11.81, 5.532, 14.332], [-2.774, 2.592, 14.333], [-6.917, 1.54, 15.101], [-4.389, 1.251, 15.399], [-4.418, 3.992, 15.429], [-6.994, 3.929, 15.286], [-10.407, 4.045, 15.607], [-1.326, 1.178, 15.687], [-1.401, 4.104, 15.7], [-10.483, 1.303, 15.739], [-5.95, 5.504, 16.975], [-8.642, 2.614, 16.906], [-2.95, 5.468, 17.075], [-2.936, 2.622, 17.18], [-8.846, 5.463, 17.112], [-11.947, 2.651, 17.189], [-11.874, 5.462, 17.304], [-5.818, 2.645, 17.185], [-4.435, 4.132, 18.633], [-1.503, 1.169, 18.748], [-10.171, 3.919, 18.507], [-7.396, 1.2, 18.723], [-7.393, 4.069, 18.717], [-4.425, 1.142, 18.67], [-1.501, 4.08, 18.75], [-10.2, 1.332, 18.541], [-5.952, 5.473, 20.228], [-2.947, 2.627, 20.245], [-11.899, 5.474, 20.249], [-8.848, 2.635, 20.272], [-8.97, 5.464, 20.25], [-5.861, 2.644, 20.264], [-2.998, 5.46, 20.356], [-11.815, 2.632, 20.162], [-4.66, 1.125, 21.962], [-1.326, 3.981, 21.708], [-10.336, 1.305, 21.91], [-7.382, 4.066, 21.809], [-7.396, 1.207, 21.78], [-4.664, 4.163, 21.974], [-1.354, 1.278, 21.746], [-10.359, 3.968, 21.896]]}, "structure_relaxed_in_r2scan": {"lattice_angstrom": [[0.0, 5.671, 0.0], [-12.029, 0.0, 0.0], [-0.098, 2.693, 39.84]], "species": ["Hf", "Ga", "Ga", "Ga", "Hf", "Hf", "Hf", "Ga", "Ni", "Ni", "Ni", "Ni", "Ni", "Ni", "Ni", "Ni", "Ga", "Ga", "Ga", "Ga", "Hf", "Hf", "Hf", "Hf", "As", "As", "As", "As", "As", "As", "Ga", "Ga", "Ga", "Ga", "Ga", "Ga", "As", "As", "As", "Ga", "As", "Ga", "As", "Ga", "As", "Ga", "As", "Ga", "As", "Ga", "As", "Ga", "As", "Ga", "As", "Ga", "As", "Ga", "As", "Ga", "As", "Ga", "As", "Ga", "As", "Ga", "As", "Ga", "As", "Ga", "As", "Ga", "As", "Ga", "As", "Ga", "As", "Ga", "As", "Ga", "As", "As", "As", "As", "Ga", "Ga", "Ga", "Ga", "Ga", "As", "Ga", "As", "As", "As", "Ga", "As", "As", "As", "Hf", "Hf", "Hf", "Ga", "Ga", "Hf", "Ga", "Ga", "Ni", "Ni", "Ni", "Ni", "Ni", "Ni", "Ni", "Ni", "Hf", "Hf", "Ga", "Hf", "Ga", "Ga", "Hf", "Ga", "Ni", "Ni", "Ni", "Ni", "Ni", "Ni", "Ni", "Ni", "Ga", "Ga", "Ga", "Ga", "Hf", "Hf", "Hf", "Hf", "Ni", "Ni", "Ni", "Ni", "Ni", "Ni", "Ni", "Ni"], "cartesian_positions_angstrom": [[0.181, 2.764, -16.51], [-2.843, 2.791, -16.489], [-8.83, 2.792, -16.386], [0.22, 5.606, -16.373], [-2.849, 5.651, -16.563], [-8.661, 5.637, -16.275], [-6.022, 2.782, -16.124], [-5.806, 5.63, -16.123], [-1.425, 4.19, -14.954], [-10.279, 4.164, -14.862], [-1.451, 1.373, -14.908], [-10.278, 1.42, -14.836], [-4.181, 4.175, -14.926], [-7.462, 4.151, -14.348], [-4.127, 1.477, -14.712], [-7.689, 1.643, -14.347], [0.092, 2.741, -13.734], [-2.817, 5.573, -13.448], [-9.059, 5.667, -13.266], [-5.587, 2.949, -13.333], [0.1, 5.548, -13.282], [-5.858, 5.889, -13.054], [-2.485, 2.711, -12.812], [-9.487, 2.794, -12.562], [-7.62, 4.33, -11.728], [-4.129, 4.364, -11.673], [-12.012, 3.61, -11.42], [-2.095, 1.461, -10.225], [-9.95, 1.442, -10.155], [-5.996, 1.537, -10.132], [-0.022, 5.775, -9.994], [-7.936, 5.812, -9.729], [-4.069, 5.806, -9.669], [-1.972, 2.788, -8.1], [-10.051, 2.811, -8.075], [-6.01, 2.827, -8.037], [-0.004, 4.275, -8.038], [-8.023, 4.199, -7.942], [-3.99, 4.181, -7.911], [0.0, 0.0, -6.015], [-2.005, 1.418, -6.015], [-8.019, 0.0, -6.015], [-10.024, 1.418, -6.015], [-4.01, 0.0, -6.015], [-6.015, 1.418, -6.015], [-10.024, 2.835, -4.01], [0.0, 4.253, -4.01], [-6.015, 2.835, -4.01], [-8.019, 4.253, -4.01], [-2.005, 2.835, -4.01], [-4.01, 4.253, -4.01], [-8.019, 0.0, -2.005], [-10.024, 1.418, -2.005], [-4.01, 0.0, -2.005], [-6.015, 1.418, -2.005], [0.0, 0.0, -2.005], [-2.005, 1.418, -2.005], [-6.015, 2.835, 0.0], [-8.019, 4.253, 0.0], [-2.005, 2.835, 0.0], [-4.01, 4.253, 0.0], [-10.024, 2.835, 0.0], [-12.029, 4.253, 0.0], [-4.01, 0.0, 2.005], [-6.015, 1.418, 2.005], [0.0, 0.0, 2.005], [-2.005, 1.418, 2.005], [-8.019, 0.0, 2.005], [-10.024, 1.418, 2.005], [-2.005, 2.835, 4.01], [-4.01, 4.253, 4.01], [-10.024, 2.835, 4.01], [-12.029, 4.253, 4.01], [-6.015, 2.835, 4.01], [-8.019, 4.253, 4.01], [0.0, 0.0, 6.015], [-2.005, 1.418, 6.015], [-8.019, 0.0, 6.015], [-10.024, 1.418, 6.015], [-4.01, 0.0, 6.015], [-6.015, 1.418, 6.015], [-4.059, 4.251, 7.963], [-12.027, 4.234, 7.998], [-7.983, 4.244, 8.013], [-2.03, 2.905, 7.949], [-9.995, 2.851, 8.046], [-6.033, 2.774, 8.1], [-4.125, 5.814, 9.819], [-0.023, 5.695, 9.941], [-2.038, 1.447, 9.872], [-7.849, 5.614, 10.033], [-9.94, 1.274, 9.991], [-6.019, 1.583, 10.28], [-4.152, 4.434, 11.788], [-2.218, 2.77, 11.894], [-0.493, 4.568, 12.073], [-7.65, 4.3, 12.155], [-10.241, 1.414, 12.442], [-5.659, 2.683, 13.133], [-2.682, 5.413, 13.817], [-11.956, 2.729, 13.969], [-5.756, 5.495, 13.834], [-8.864, 2.799, 14.038], [-8.77, 5.629, 14.149], [-11.83, 5.528, 14.322], [-2.764, 2.543, 14.269], [-6.955, 1.51, 15.086], [-4.433, 1.267, 15.322], [-4.419, 3.979, 15.364], [-6.943, 3.9, 15.216], [-10.414, 4.037, 15.594], [-1.36, 1.129, 15.686], [-1.408, 4.111, 15.707], [-10.482, 1.295, 15.721], [-5.931, 5.479, 16.969], [-8.625, 2.621, 16.886], [-2.969, 5.455, 17.094], [-2.952, 2.611, 17.136], [-8.833, 5.458, 17.083], [-11.948, 2.641, 17.197], [-11.882, 5.456, 17.308], [-5.812, 2.621, 17.135], [-4.463, 4.116, 18.644], [-1.535, 1.173, 18.767], [-10.144, 3.92, 18.523], [-7.361, 1.196, 18.711], [-7.359, 4.075, 18.696], [-4.445, 1.134, 18.668], [-1.512, 4.04, 18.746], [-10.151, 1.336, 18.508], [-5.951, 5.476, 20.271], [-2.956, 2.614, 20.29], [-11.882, 5.461, 20.261], [-8.843, 2.634, 20.296], [-8.939, 5.47, 20.291], [-5.879, 2.642, 20.297], [-3.026, 5.44, 20.408], [-11.778, 2.611, 20.168], [-4.675, 1.13, 22.036], [-1.281, 3.96, 21.731], [-10.312, 1.297, 21.986], [-7.384, 4.058, 21.872], [-7.4, 1.213, 21.847], [-4.698, 4.166, 22.049], [-1.332, 1.272, 21.777], [-10.355, 3.959, 21.944]]}}, {"contact_face": "(100)", "contact_strains_percent": [5.2, -0.8], "area_angstrom2": 113.7, "formula": "As65Ga89Hf25Ni54", "electron_barrier_eV": 0.57, "hole_barrier_eV": 0.66, "interface_energy_J_per_m2": 0.92, "k_mesh": [4, 2, 1], "largest_force_eV_per_angstrom": 0.059, "relaxation_settled": true, "thickest_mixed_layer_angstrom": 0.3, "contact_atoms": 103, "contact_atoms_over_3.6_angstrom_from_the_semiconductors": 61, "structure_from_the_learned_potential": {"lattice_angstrom": [[-8.019, 5.671, 0.0], [-4.01, -11.341, 0.0], [-1.689, -5.898, 38.638]], "species": ["Ni", "Ni", "Ni", "Ni", "Ni", "Ni", "Ni", "Ni", "Ni", "Ni", "Ni", "Ni", "Ga", "Ga", "Ga", "Ga", "Hf", "Hf", "Ga", "Ga", "Hf", "Hf", "Hf", "Hf", "Ni", "Ni", "Ni", "Ni", "Ni", "Ni", "Ni", "Ni", "Ni", "Ni", "As", "Ga", "As", "As", "Ga", "Ga", "Ga", "Ga", "As", "As", "As", "As", "Ga", "Ga", "As", "As", "As", "Ga", "Ga", "Ga", "Ga", "Ga", "Ga", "Ga", "Ga", "As", "As", "As", "As", "As", "Ga", "As", "Ga", "As", "Ga", "As", "Ga", "As", "Ga", "As", "Ga", "As", "Ga", "As", "Ga", "As", "Ga", "As", "Ga", "As", "Ga", "As", "Ga", "As", "Ga", "As", "Ga", "As", "Ga", "As", "Ga", "As", "Ga", "As", "Ga", "As", "Ga", "As", "Ga", "As", "Ga", "As", "Ga", "As", "Ga", "As", "Ga", "As", "Ga", "As", "Ga", "As", "Ga", "As", "Ga", "As", "Ga", "As", "Ga", "As", "Ga", "As", "Ga", "As", "Ga", "As", "Ga", "As", "Ga", "As", "As", "As", "As", "As", "As", "Ga", "Ga", "Ga", "Ga", "Ga", "Ga", "Ga", "Ga", "Ga", "As", "As", "As", "As", "Ga", "As", "As", "As", "As", "Ga", "Hf", "As", "Ga", "Ga", "Ga", "Ga", "As", "Ni", "Ni", "Ni", "Ni", "Ni", "Ni", "Ni", "Ni", "Hf", "Hf", "Hf", "Hf", "Ga", "Ga", "Ga", "Hf", "Ga", "Ga", "Ga", "Hf", "Ni", "Ni", "Ni", "Ni", "Ni", "Ni", "Ni", "Ni", "Ni", "Ni", "Ni", "Ni", "Ga", "Ga", "Ga", "Ga", "Ga", "Ga", "Hf", "Hf", "Hf", "Hf", "Hf", "Hf", "Ni", "Ni", "Ni", "Ni", "Ni", "Ni", "Ni", "Ni", "Ni", "Ni", "Ni", "Ni", "Ga", "Ga", "Ga", "Ga", "Ga", "Ga", "Hf", "Hf", "Hf", "Hf", "Hf", "Hf"], "cartesian_positions_angstrom": [[-0.657, -0.094, -16.62], [-6.971, -7.855, -16.439], [-2.09, -2.932, -16.449], [-3.039, -5.706, -16.401], [-6.952, 1.635, -16.223], [-7.958, -1.061, -16.306], [-4.926, -2.099, -16.356], [-9.039, -3.426, -15.964], [-4.418, 0.641, -16.111], [-5.6, -4.83, -16.28], [-6.265, 4.393, -16.184], [-3.75, -8.495, -16.286], [-8.988, 0.951, -15.082], [-3.115, -1.1, -15.071], [-6.718, -3.062, -15.073], [-10.881, -4.776, -14.975], [-8.062, -5.718, -15.116], [-1.874, 1.527, -14.983], [-5.049, 2.665, -14.959], [-5.178, -6.86, -15.024], [-8.324, 3.824, -14.75], [-3.772, -3.992, -14.557], [-10.0, -1.709, -14.44], [-6.226, -0.225, -14.415], [-7.206, -7.862, -13.661], [-3.959, 0.804, -13.573], [-4.16, -8.413, -13.502], [-5.984, -5.038, -13.584], [-5.994, 4.465, -13.514], [-7.599, 1.945, -13.259], [-4.119, -10.82, -13.061], [-8.139, -3.458, -13.246], [-2.125, -0.782, -12.943], [-9.782, 0.472, -12.934], [-3.955, -6.176, -12.587], [-10.323, -3.707, -12.322], [-8.018, -1.123, -12.42], [-8.026, -5.928, -12.432], [-5.306, 2.33, -12.338], [-6.044, -9.489, -12.253], [-1.997, -2.996, -12.236], [-5.922, -3.062, -12.235], [-4.286, -1.082, -12.151], [-7.876, 4.174, -11.979], [-1.989, -4.219, -10.072], [-5.978, 1.472, -10.077], [-8.006, -0.005, -10.164], [-4.028, -5.592, -10.102], [-5.984, -4.115, -9.986], [-10.077, -4.257, -9.943], [-2.015, 1.272, -9.916], [-7.992, -5.509, -9.989], [-4.083, -0.048, -9.894], [-7.99, 5.588, -9.862], [-2.002, -2.863, -8.007], [-6.001, -8.497, -8.019], [-5.977, 2.827, -8.026], [-10.04, -2.772, -7.995], [-6.041, -2.795, -7.96], [-4.023, -7.049, -8.093], [-8.022, -1.368, -8.079], [-7.998, -7.074, -8.08], [-4.011, -1.47, -7.957], [-8.007, 4.169, -7.934], [-4.01, 0.0, -6.015], [-6.015, -4.253, -6.015], [-8.019, -5.671, -6.015], [-6.015, 1.418, -6.015], [-4.01, -11.341, -6.015], [-2.005, -4.253, -6.015], [-4.01, -5.671, -6.015], [-2.005, 1.418, -6.015], [-8.019, 0.0, -6.015], [-10.024, -4.253, -6.015], [-6.015, -8.506, -4.01], [-4.01, -1.418, -4.01], [-6.015, -2.835, -4.01], [-8.019, -7.088, -4.01], [-10.024, -2.835, -4.01], [-8.019, 4.253, -4.01], [-2.005, -2.835, -4.01], [-4.01, -7.088, -4.01], [-6.015, 2.835, -4.01], [-8.019, -1.418, -4.01], [-4.01, -5.671, -2.005], [-2.005, 1.418, -2.005], [-4.01, 0.0, -2.005], [-6.015, -4.253, -2.005], [-8.019, 0.0, -2.005], [-10.024, -4.253, -2.005], [0.0, 0.0, -2.005], [-2.005, -4.253, -2.005], [-8.019, -5.671, -2.005], [-6.015, 1.418, -2.005], [-2.005, -2.835, 0.0], [-4.01, -7.088, 0.0], [-6.015, -8.506, 0.0], [-4.01, -1.418, 0.0], [-6.015, 2.835, 0.0], [-8.019, -1.418, 0.0], [-10.024, -2.835, 0.0], [-8.019, 4.253, 0.0], [-6.015, -2.835, 0.0], [-8.019, -7.088, 0.0], [0.0, 0.0, 2.005], [-2.005, -4.253, 2.005], [-4.01, -5.671, 2.005], [-6.015, -9.924, 2.005], [-8.019, -5.671, 2.005], [-6.015, 1.418, 2.005], [-8.019, 0.0, 2.005], [-10.024, -4.253, 2.005], [-4.01, 0.0, 2.005], [-6.015, -4.253, 2.005], [-10.024, -2.835, 4.01], [-8.019, 4.253, 4.01], [-2.005, -2.835, 4.01], [-4.01, -7.088, 4.01], [-6.015, -2.835, 4.01], [-8.019, -7.088, 4.01], [-6.015, 2.835, 4.01], [-8.019, -1.418, 4.01], [-6.015, -8.506, 4.01], [-4.01, -1.418, 4.01], [-8.019, 0.0, 6.015], [-10.024, -4.253, 6.015], [0.0, 0.0, 6.015], [-2.005, -4.253, 6.015], [-4.01, 0.0, 6.015], [-6.015, -4.253, 6.015], [-8.019, -5.671, 6.015], [-6.015, 1.418, 6.015], [-4.01, -5.671, 6.015], [-2.005, 1.418, 6.015], [-4.012, -1.523, 7.906], [-8.019, -1.46, 7.962], [-4.03, -7.101, 8.026], [-7.987, 4.286, 8.103], [-8.044, -7.038, 8.1], [-1.964, -2.804, 7.963], [-10.017, -2.829, 8.003], [-6.072, -8.458, 8.007], [-6.05, -2.877, 8.017], [-5.989, 2.837, 8.058], [-3.929, -0.12, 9.828], [-8.011, -0.071, 9.927], [-4.122, -5.642, 9.964], [-8.004, 5.844, 10.042], [-5.95, 1.239, 9.978], [-1.937, -4.257, 9.911], [-2.062, 1.443, 9.985], [-9.993, -4.11, 10.065], [-8.072, -5.642, 10.162], [-6.081, -4.158, 10.107], [-3.488, -1.417, 11.897], [-8.04, -0.936, 12.214], [-4.316, -6.551, 12.316], [-8.333, 2.632, 12.425], [-2.972, -4.063, 12.301], [-8.011, 5.219, 12.414], [-9.65, -3.076, 12.322], [-6.401, -3.066, 12.368], [-2.504, 1.93, 12.365], [-5.72, 1.49, 12.415], [-8.279, -6.51, 12.585], [-6.298, 3.718, 13.049], [-10.184, -0.782, 13.376], [-3.788, -8.651, 13.439], [-6.224, -7.414, 13.536], [-3.767, 0.273, 13.51], [-8.098, -4.303, 13.706], [-4.472, -2.343, 13.727], [-5.34, -4.861, 13.83], [-1.855, -1.357, 14.267], [-10.384, -5.248, 14.486], [-8.242, 0.713, 14.473], [-4.424, 2.586, 14.631], [-5.416, -9.709, 14.901], [-9.338, -2.369, 14.982], [-5.468, -0.301, 15.008], [-4.213, -6.89, 15.159], [-3.292, -4.064, 15.037], [-7.228, -5.93, 15.18], [-7.201, 3.386, 15.216], [-6.399, -3.014, 15.235], [-9.973, -0.12, 16.086], [-3.745, -1.896, 16.017], [-8.648, -4.297, 16.385], [-3.269, 0.629, 16.164], [-0.314, -0.329, 16.333], [-6.614, -7.952, 16.296], [-11.287, -3.536, 16.136], [-7.497, -1.018, 16.439], [-1.252, -3.065, 16.327], [-6.416, 1.452, 16.494], [-9.291, -6.95, 16.526], [-5.384, -4.969, 16.584], [-4.432, 2.4, 17.759], [-2.23, -1.185, 17.724], [-8.508, 0.696, 17.867], [-6.681, -3.197, 17.976], [-4.413, -6.903, 17.962], [-10.502, -5.11, 17.839], [-9.57, -2.172, 17.775], [-7.344, -6.016, 18.024], [-5.367, -9.661, 17.799], [-7.331, 3.424, 18.005], [-5.205, -0.616, 17.796], [-3.35, -3.947, 17.816], [-7.52, -1.256, 19.208], [-5.242, -4.876, 19.174], [-3.456, -8.719, 19.42], [-9.363, -6.875, 19.339], [-3.308, 0.695, 19.174], [-1.368, -3.123, 19.346], [-6.767, -8.042, 19.516], [-0.598, -0.333, 19.342], [-6.376, 1.194, 19.062], [-4.703, -2.471, 19.573], [-2.383, -5.94, 19.383], [-8.706, -4.11, 19.291], [-5.508, -0.468, 20.718], [-3.335, -4.115, 20.782], [-9.574, -2.286, 20.803], [-7.692, -6.119, 20.955], [-5.568, -9.763, 20.792], [-7.592, 3.529, 20.913], [-10.627, -5.082, 20.777], [-4.746, 2.332, 20.783], [-2.62, -1.297, 20.714], [-8.275, 0.646, 20.847], [-6.693, -3.31, 20.838], [-4.656, -6.797, 20.785]]}, "structure_relaxed_in_r2scan": {"lattice_angstrom": [[-8.019, 5.671, 0.0], [-4.01, -11.341, 0.0], [-1.606, -5.905, 38.594]], "species": ["Ni", "Ni", "Ni", "Ni", "Ni", "Ni", "Ni", "Ni", "Ni", "Ni", "Ni", "Ni", "Ga", "Ga", "Ga", "Ga", "Hf", "Hf", "Ga", "Ga", "Hf", "Hf", "Hf", "Hf", "Ni", "Ni", "Ni", "Ni", "Ni", "Ni", "Ni", "Ni", "Ni", "Ni", "As", "Ga", "As", "As", "Ga", "Ga", "Ga", "Ga", "As", "As", "As", "As", "Ga", "Ga", "As", "As", "As", "Ga", "Ga", "Ga", "Ga", "Ga", "Ga", "Ga", "Ga", "As", "As", "As", "As", "As", "Ga", "As", "Ga", "As", "Ga", "As", "Ga", "As", "Ga", "As", "Ga", "As", "Ga", "As", "Ga", "As", "Ga", "As", "Ga", "As", "Ga", "As", "Ga", "As", "Ga", "As", "Ga", "As", "Ga", "As", "Ga", "As", "Ga", "As", "Ga", "As", "Ga", "As", "Ga", "As", "Ga", "As", "Ga", "As", "Ga", "As", "Ga", "As", "Ga", "As", "Ga", "As", "Ga", "As", "Ga", "As", "Ga", "As", "Ga", "As", "Ga", "As", "Ga", "As", "Ga", "As", "Ga", "As", "Ga", "As", "As", "As", "As", "As", "As", "Ga", "Ga", "Ga", "Ga", "Ga", "Ga", "Ga", "Ga", "Ga", "As", "As", "As", "As", "Ga", "As", "As", "As", "As", "Ga", "Hf", "As", "Ga", "Ga", "Ga", "Ga", "As", "Ni", "Ni", "Ni", "Ni", "Ni", "Ni", "Ni", "Ni", "Hf", "Hf", "Hf", "Hf", "Ga", "Ga", "Ga", "Hf", "Ga", "Ga", "Ga", "Hf", "Ni", "Ni", "Ni", "Ni", "Ni", "Ni", "Ni", "Ni", "Ni", "Ni", "Ni", "Ni", "Ga", "Ga", "Ga", "Ga", "Ga", "Ga", "Hf", "Hf", "Hf", "Hf", "Hf", "Hf", "Ni", "Ni", "Ni", "Ni", "Ni", "Ni", "Ni", "Ni", "Ni", "Ni", "Ni", "Ni", "Ga", "Ga", "Ga", "Ga", "Ga", "Ga", "Hf", "Hf", "Hf", "Hf", "Hf", "Hf"], "cartesian_positions_angstrom": [[-0.722, -0.112, -16.589], [-7.084, -7.835, -16.383], [-2.123, -2.936, -16.416], [-3.024, -5.674, -16.378], [-6.95, 1.592, -16.241], [-8.002, -1.026, -16.29], [-4.925, -2.072, -16.313], [-9.056, -3.45, -15.968], [-4.385, 0.642, -16.15], [-5.652, -4.825, -16.236], [-6.209, 4.413, -16.226], [-3.7, -8.502, -16.214], [-8.984, 0.965, -15.056], [-3.064, -1.067, -15.081], [-6.758, -3.033, -15.057], [-10.868, -4.817, -14.998], [-8.06, -5.712, -15.047], [-1.871, 1.567, -14.964], [-5.101, 2.627, -14.98], [-5.228, -6.876, -14.984], [-8.263, 3.792, -14.782], [-3.796, -3.963, -14.542], [-9.959, -1.707, -14.426], [-6.197, -0.213, -14.419], [-7.341, -7.922, -13.584], [-3.923, 0.801, -13.572], [-4.125, -8.398, -13.5], [-5.956, -5.016, -13.569], [-6.001, 4.476, -13.518], [-7.651, 1.953, -13.199], [-4.125, -10.803, -13.088], [-8.114, -3.506, -13.22], [-2.102, -0.796, -12.923], [-9.791, 0.471, -12.887], [-3.947, -6.175, -12.597], [-10.31, -3.738, -12.344], [-7.981, -1.113, -12.44], [-7.996, -5.944, -12.399], [-5.326, 2.292, -12.382], [-6.028, -9.474, -12.243], [-1.959, -2.998, -12.214], [-5.923, -3.065, -12.212], [-4.278, -1.102, -12.179], [-7.908, 4.198, -11.985], [-1.987, -4.26, -10.062], [-5.978, 1.475, -10.091], [-7.984, -0.024, -10.17], [-4.041, -5.622, -10.117], [-5.983, -4.121, -9.963], [-10.095, -4.264, -9.94], [-2.014, 1.291, -9.907], [-8.0, -5.508, -9.973], [-4.069, -0.054, -9.921], [-8.006, 5.592, -9.854], [-2.0, -2.87, -8.021], [-6.003, -8.493, -8.013], [-5.97, 2.821, -8.033], [-10.043, -2.777, -8.002], [-6.031, -2.792, -7.954], [-4.027, -7.05, -8.08], [-8.019, -1.375, -8.067], [-7.998, -7.072, -8.063], [-4.005, -1.463, -7.962], [-8.005, 4.159, -7.931], [-4.01, 0.0, -6.015], [-6.015, -4.253, -6.015], [-8.019, -5.671, -6.015], [-6.015, 1.418, -6.015], [-4.01, -11.341, -6.015], [-2.005, -4.253, -6.015], [-4.01, -5.671, -6.015], [-2.005, 1.418, -6.015], [-8.019, 0.0, -6.015], [-10.024, -4.253, -6.015], [-6.015, -8.506, -4.01], [-4.01, -1.418, -4.01], [-6.015, -2.835, -4.01], [-8.019, -7.088, -4.01], [-10.024, -2.835, -4.01], [-8.019, 4.253, -4.01], [-2.005, -2.835, -4.01], [-4.01, -7.088, -4.01], [-6.015, 2.835, -4.01], [-8.019, -1.418, -4.01], [-4.01, -5.671, -2.005], [-2.005, 1.418, -2.005], [-4.01, 0.0, -2.005], [-6.015, -4.253, -2.005], [-8.019, 0.0, -2.005], [-10.024, -4.253, -2.005], [0.0, 0.0, -2.005], [-2.005, -4.253, -2.005], [-8.019, -5.671, -2.005], [-6.015, 1.418, -2.005], [-2.005, -2.835, 0.0], [-4.01, -7.088, 0.0], [-6.015, -8.506, 0.0], [-4.01, -1.418, 0.0], [-6.015, 2.835, 0.0], [-8.019, -1.418, 0.0], [-10.024, -2.835, 0.0], [-8.019, 4.253, 0.0], [-6.015, -2.835, 0.0], [-8.019, -7.088, 0.0], [0.0, 0.0, 2.005], [-2.005, -4.253, 2.005], [-4.01, -5.671, 2.005], [-6.015, -9.924, 2.005], [-8.019, -5.671, 2.005], [-6.015, 1.418, 2.005], [-8.019, 0.0, 2.005], [-10.024, -4.253, 2.005], [-4.01, 0.0, 2.005], [-6.015, -4.253, 2.005], [-10.024, -2.835, 4.01], [-8.019, 4.253, 4.01], [-2.005, -2.835, 4.01], [-4.01, -7.088, 4.01], [-6.015, -2.835, 4.01], [-8.019, -7.088, 4.01], [-6.015, 2.835, 4.01], [-8.019, -1.418, 4.01], [-6.015, -8.506, 4.01], [-4.01, -1.418, 4.01], [-8.019, 0.0, 6.015], [-10.024, -4.253, 6.015], [0.0, 0.0, 6.015], [-2.005, -4.253, 6.015], [-4.01, 0.0, 6.015], [-6.015, -4.253, 6.015], [-8.019, -5.671, 6.015], [-6.015, 1.418, 6.015], [-4.01, -5.671, 6.015], [-2.005, 1.418, 6.015], [-4.008, -1.52, 7.901], [-8.024, -1.446, 7.965], [-4.032, -7.101, 8.01], [-7.983, 4.294, 8.099], [-8.043, -7.024, 8.098], [-1.959, -2.8, 7.957], [-10.015, -2.825, 8.008], [-6.074, -8.461, 8.021], [-6.053, -2.866, 8.017], [-5.984, 2.84, 8.059], [-3.915, -0.124, 9.832], [-8.011, -0.064, 9.954], [-4.112, -5.622, 9.934], [-8.013, 5.866, 10.038], [-5.939, 1.233, 9.947], [-1.938, -4.248, 9.895], [-2.071, 1.462, 10.012], [-9.994, -4.098, 10.071], [-8.068, -5.645, 10.191], [-6.085, -4.135, 10.103], [-3.488, -1.449, 11.874], [-8.043, -0.914, 12.252], [-4.358, -6.537, 12.283], [-8.35, 2.649, 12.364], [-2.988, -4.056, 12.29], [-8.022, 5.231, 12.409], [-9.726, -3.09, 12.365], [-6.469, -3.089, 12.369], [-2.409, 1.865, 12.461], [-5.721, 1.511, 12.382], [-8.337, -6.507, 12.604], [-6.329, 3.719, 13.031], [-10.22, -0.79, 13.38], [-3.953, -8.693, 13.321], [-6.274, -7.387, 13.485], [-3.831, 0.248, 13.455], [-8.188, -4.32, 13.718], [-4.517, -2.352, 13.714], [-5.345, -4.862, 13.811], [-1.872, -1.348, 14.228], [-10.49, -5.21, 14.54], [-8.246, 0.763, 14.472], [-4.436, 2.568, 14.62], [-5.358, -9.746, 14.98], [-9.39, -2.394, 14.997], [-5.471, -0.325, 14.981], [-4.222, -6.888, 15.06], [-3.312, -4.067, 15.021], [-7.241, -5.942, 15.157], [-7.225, 3.384, 15.201], [-6.482, -3.038, 15.206], [-9.963, -0.146, 16.035], [-3.747, -1.914, 16.002], [-8.705, -4.322, 16.343], [-3.259, 0.58, 16.108], [-0.401, -0.372, 16.366], [-6.549, -7.968, 16.289], [-11.342, -3.389, 16.348], [-7.451, -0.982, 16.415], [-1.287, -3.024, 16.333], [-6.337, 1.456, 16.466], [-9.313, -6.977, 16.513], [-5.338, -4.993, 16.538], [-4.39, 2.397, 17.756], [-2.307, -1.231, 17.809], [-8.488, 0.714, 17.844], [-6.628, -3.206, 17.941], [-4.401, -6.966, 17.874], [-10.524, -5.143, 17.826], [-9.46, -2.138, 17.779], [-7.346, -6.013, 17.943], [-5.426, -9.764, 17.856], [-7.315, 3.399, 17.98], [-5.181, -0.63, 17.756], [-3.314, -3.992, 17.801], [-7.401, -1.237, 19.18], [-5.237, -4.942, 19.136], [-3.402, -8.741, 19.284], [-9.347, -6.875, 19.319], [-3.425, 0.655, 19.307], [-1.362, -3.126, 19.342], [-6.679, -8.036, 19.451], [-0.578, -0.413, 19.356], [-6.3, 1.192, 19.085], [-4.619, -2.452, 19.537], [-2.4, -5.94, 19.383], [-8.667, -4.136, 19.25], [-5.468, -0.454, 20.728], [-3.371, -4.136, 20.782], [-9.532, -2.295, 20.761], [-7.61, -6.123, 20.885], [-5.55, -9.782, 20.784], [-7.52, 3.51, 20.886], [-10.6, -5.075, 20.745], [-4.683, 2.394, 20.77], [-2.565, -1.332, 20.793], [-8.29, 0.641, 20.789], [-6.655, -3.313, 20.779], [-4.593, -6.853, 20.724]]}}, {"contact_face": "(110)", "contact_strains_percent": [-5.9, -5.9], "area_angstrom2": 45.5, "formula": "As28Ga38Hf14Ni24", "electron_barrier_eV": 0.19, "hole_barrier_eV": 1.03, "interface_energy_J_per_m2": 0.11, "k_mesh": [4, 4, 1], "largest_force_eV_per_angstrom": 0.062, "relaxation_settled": true, "thickest_mixed_layer_angstrom": 0.0, "contact_atoms": 50, "contact_atoms_over_3.6_angstrom_from_the_semiconductors": 34, "structure_from_the_learned_potential": {"lattice_angstrom": [[4.01, 5.671, 0.0], [-4.01, 5.671, 0.0], [-0.018, -0.395, 42.076]], "species": ["Ni", "Ni", "Ga", "Ga", "Hf", "Hf", "Ni", "Ni", "Ni", "Ga", "Ni", "Ga", "Hf", "Hf", "Ni", "Ni", "As", "As", "Ga", "Ga", "Ga", "Ga", "As", "As", "As", "As", "Ga", "Ga", "Ga", "Ga", "As", "As", "Ga", "As", "Ga", "As", "Ga", "As", "Ga", "As", "Ga", "As", "Ga", "As", "Ga", "As", "Ga", "As", "Ga", "As", "Ga", "As", "Ga", "As", "Ga", "As", "Ga", "As", "Ga", "As", "As", "As", "Ga", "Ga", "Ga", "Ga", "As", "As", "As", "As", "Hf", "Hf", "Hf", "Hf", "Ga", "Ga", "Ni", "Ni", "Ni", "Ni", "Ni", "Ni", "Ni", "Ni", "Hf", "Hf", "Ga", "Ga", "Ni", "Ni", "Ga", "Ga", "Hf", "Hf", "Ni", "Ni", "Ni", "Ni", "Ga", "Ga", "Hf", "Hf", "Ni", "Ni"], "cartesian_positions_angstrom": [[0.012, 6.125, -18.742], [0.012, 0.37, -18.702], [-1.996, 7.362, -18.541], [2.019, 7.353, -18.498], [-1.952, 4.524, -18.728], [1.976, 4.524, -18.717], [0.01, 8.659, -18.243], [0.01, 2.905, -18.18], [2.016, 8.817, -16.442], [0.012, 10.184, -16.537], [-1.994, 8.814, -16.448], [0.006, 4.513, -16.528], [0.009, 7.19, -16.199], [0.015, 1.508, -16.144], [2.014, 5.431, -15.437], [-1.998, 5.428, -15.424], [2.003, 7.575, -14.359], [-1.978, 7.575, -14.358], [0.004, 10.99, -14.07], [0.014, 5.368, -14.071], [2.014, 8.482, -12.049], [-2.001, 8.48, -12.047], [0.008, 4.227, -11.957], [0.006, 9.883, -11.946], [2.009, 7.069, -10.054], [-2.002, 7.069, -10.05], [0.004, 11.348, -9.977], [0.005, 5.676, -9.979], [2.006, 8.498, -8.019], [-2.002, 8.5, -8.018], [0.004, 9.911, -8.014], [0.001, 4.238, -8.015], [0.0, 0.0, -6.015], [-2.005, 7.088, -6.015], [0.0, 5.671, -6.015], [2.005, 7.088, -6.015], [2.005, 2.835, -4.01], [0.0, 9.924, -4.01], [-2.005, 2.835, -4.01], [0.0, 4.253, -4.01], [-4.01, 5.671, -2.005], [-2.005, 7.088, -2.005], [0.0, 5.671, -2.005], [2.005, 7.088, -2.005], [2.005, 2.835, 0.0], [0.0, 9.924, 0.0], [-2.005, 2.835, 0.0], [0.0, 4.253, 0.0], [0.0, 0.0, 2.005], [-2.005, 7.088, 2.005], [0.0, 5.671, 2.005], [2.005, 7.088, 2.005], [-2.005, 8.506, 4.01], [0.0, 9.924, 4.01], [-2.005, 2.835, 4.01], [0.0, 4.253, 4.01], [0.0, 0.0, 6.015], [-2.005, 7.088, 6.015], [0.0, 5.671, 6.015], [2.005, 7.088, 6.015], [-0.002, 9.87, 7.983], [-0.001, 4.201, 7.982], [2.004, 8.46, 8.056], [-2.007, 8.458, 8.057], [0.004, 11.269, 9.922], [-0.001, 5.598, 9.921], [2.002, 7.173, 10.147], [-2.008, 7.176, 10.15], [-0.012, 4.355, 12.084], [-0.008, 10.026, 12.086], [-0.011, 1.578, 12.19], [-0.002, 7.25, 12.189], [-2.01, 3.964, 13.842], [1.996, 3.962, 13.83], [-2.012, 6.908, 14.189], [1.997, 6.907, 14.207], [-0.008, 11.215, 14.329], [-0.008, 5.549, 14.328], [-0.01, 8.165, 14.672], [-0.006, 2.487, 14.675], [-2.014, 5.371, 16.013], [1.997, 5.335, 16.007], [-2.014, 8.368, 16.343], [1.998, 8.405, 16.338], [-0.024, 1.145, 16.818], [0.01, 6.818, 16.81], [-0.012, 9.723, 16.496], [-0.004, 4.054, 16.493], [-0.01, 3.065, 18.992], [-0.007, 8.746, 19.003], [1.997, 7.383, 18.926], [-2.011, 7.385, 18.903], [2.0, 4.613, 18.58], [-2.011, 4.621, 18.551], [-0.007, 6.066, 19.295], [-0.007, 11.738, 19.314], [1.997, 5.84, 21.155], [-2.015, 5.902, 21.123], [-0.008, 4.532, 21.121], [-0.007, 10.202, 21.147], [-0.036, 1.794, 21.405], [0.022, 7.464, 21.373], [1.998, 8.966, 20.743], [-2.014, 8.901, 20.78]]}, "structure_relaxed_in_r2scan": {"lattice_angstrom": [[4.01, 5.671, 0.0], [-4.01, 5.671, 0.0], [-0.019, -0.366, 42.097]], "species": ["Ni", "Ni", "Ga", "Ga", "Hf", "Hf", "Ni", "Ni", "Ni", "Ga", "Ni", "Ga", "Hf", "Hf", "Ni", "Ni", "As", "As", "Ga", "Ga", "Ga", "Ga", "As", "As", "As", "As", "Ga", "Ga", "Ga", "Ga", "As", "As", "Ga", "As", "Ga", "As", "Ga", "As", "Ga", "As", "Ga", "As", "Ga", "As", "Ga", "As", "Ga", "As", "Ga", "As", "Ga", "As", "Ga", "As", "Ga", "As", "Ga", "As", "Ga", "As", "As", "As", "Ga", "Ga", "Ga", "Ga", "As", "As", "As", "As", "Hf", "Hf", "Hf", "Hf", "Ga", "Ga", "Ni", "Ni", "Ni", "Ni", "Ni", "Ni", "Ni", "Ni", "Hf", "Hf", "Ga", "Ga", "Ni", "Ni", "Ga", "Ga", "Hf", "Hf", "Ni", "Ni", "Ni", "Ni", "Ga", "Ga", "Hf", "Hf", "Ni", "Ni"], "cartesian_positions_angstrom": [[0.013, 6.094, -18.73], [0.012, 0.39, -18.717], [-1.993, 7.35, -18.536], [2.018, 7.341, -18.487], [-1.98, 4.482, -18.738], [2.005, 4.479, -18.731], [0.014, 8.605, -18.203], [0.011, 2.902, -18.187], [2.02, 8.867, -16.415], [0.014, 10.231, -16.578], [-1.996, 8.866, -16.418], [0.01, 4.567, -16.59], [0.008, 7.221, -16.133], [0.016, 1.541, -16.124], [2.015, 5.462, -15.412], [-1.994, 5.454, -15.395], [2.019, 7.605, -14.349], [-1.995, 7.602, -14.347], [0.005, 10.994, -14.079], [0.017, 5.335, -14.082], [2.014, 8.476, -12.047], [-1.997, 8.475, -12.046], [0.009, 4.219, -11.943], [0.008, 9.887, -11.937], [2.01, 7.07, -10.031], [-1.999, 7.069, -10.03], [0.005, 11.34, -9.982], [0.006, 5.669, -9.984], [2.008, 8.494, -8.03], [-2.002, 8.494, -8.03], [0.003, 9.914, -8.006], [0.003, 4.245, -8.007], [0.0, 0.0, -6.015], [-2.005, 7.088, -6.015], [0.0, 5.671, -6.015], [2.005, 7.088, -6.015], [2.005, 2.835, -4.01], [0.0, 9.924, -4.01], [-2.005, 2.835, -4.01], [0.0, 4.253, -4.01], [-4.01, 5.671, -2.005], [-2.005, 7.088, -2.005], [0.0, 5.671, -2.005], [2.005, 7.088, -2.005], [2.005, 2.835, 0.0], [0.0, 9.924, 0.0], [-2.005, 2.835, 0.0], [0.0, 4.253, 0.0], [0.0, 0.0, 2.005], [-2.005, 7.088, 2.005], [0.0, 5.671, 2.005], [2.005, 7.088, 2.005], [-2.005, 8.506, 4.01], [0.0, 9.924, 4.01], [-2.005, 2.835, 4.01], [0.0, 4.253, 4.01], [0.0, 0.0, 6.015], [-2.005, 7.088, 6.015], [0.0, 5.671, 6.015], [2.005, 7.088, 6.015], [-0.002, 9.883, 7.97], [-0.002, 4.212, 7.969], [2.003, 8.469, 8.058], [-2.007, 8.47, 8.057], [-0.002, 11.309, 9.899], [-0.004, 5.639, 9.898], [2.001, 7.172, 10.119], [-2.008, 7.174, 10.118], [-0.008, 4.37, 12.047], [-0.003, 10.041, 12.051], [-0.005, 1.618, 12.194], [-0.006, 7.293, 12.193], [-2.008, 3.977, 13.809], [1.996, 3.971, 13.798], [-2.011, 6.931, 14.219], [1.998, 6.93, 14.23], [-0.008, 11.24, 14.306], [-0.005, 5.576, 14.302], [-0.007, 8.199, 14.648], [-0.006, 2.518, 14.65], [-2.013, 5.343, 15.991], [1.998, 5.31, 15.98], [-2.013, 8.406, 16.291], [1.998, 8.444, 16.281], [-0.026, 1.155, 16.823], [0.011, 6.827, 16.818], [-0.012, 9.728, 16.521], [-0.003, 4.058, 16.511], [-0.01, 3.014, 19.018], [-0.005, 8.704, 19.025], [1.996, 7.349, 18.957], [-2.012, 7.354, 18.932], [1.992, 4.578, 18.565], [-2.007, 4.584, 18.54], [-0.01, 6.044, 19.298], [-0.006, 11.697, 19.302], [1.996, 5.777, 21.229], [-2.01, 5.813, 21.202], [-0.006, 4.507, 21.149], [-0.008, 10.176, 21.171], [-0.03, 1.766, 21.395], [0.015, 7.442, 21.39], [2.0, 8.953, 20.766], [-2.016, 8.901, 20.793]]}}], "notes_on_the_results": {"notes": ["at electron barriers under 0.23 eV the Fermi level is inside r²SCAN's own conduction band, whose electrons may hold the barrier up", "the search could add or remove atoms at the chemical potentials given, as if from a reservoir, and the interface energy includes what that gained; had the two crystals been their only source, with pure elements left over, the same cells would give 1.16 J/m², or less if those elements reacted in turn", "the calculated gap is 0.2 to 0.4 eV narrower than the measured one"]}, "run_times": ["structure search with the learned potential PET-MAD, 4 runs (104 to 233 atoms): 351 to 1,255 s each on 16 vCPUs (AMD EPYC, Intel Xeon).", "r²SCAN relaxation in our DFT code, 2 runs (104 to 146 atoms): 104 to 193 s each on 16 vCPUs (AMD EPYC).", "r²SCAN single point in our DFT code (146 atoms): 1,379 s on 16 vCPUs (Intel Xeon).", "r²SCAN relaxation in our DFT code (233 atoms): 421 s on 60 vCPUs (AMD EPYC).", "r²SCAN single point in our DFT code (233 atoms): 290 s on 60 vCPUs (AMD EPYC).", "r²SCAN single point in our DFT code (104 atoms): 240 s on 16 vCPUs (AMD EPYC)."]}